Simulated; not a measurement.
{"film": "amorphous In–Ga–Zn oxide (In:Ga:Zn = 1:4:1)", "defect": "one added H", "method": "Plane-wave PAW DFT in VASP 6.6.1, with the potentials In_d, Ga_d_GW, Zn, O and H, at 450 eV, in a periodic amorphous cell of about 72 metal atoms, made self-consistent at the one k-point (¼, ¼, ¼). Each run begins with a rough one in PBEsol, which in a charged cell gives a BRMIX warning, as it starts from neutral atoms. Every run is a single point at a structure that r²SCAN relaxed in our DFT code, in a cell that a learned potential had quenched. A defect's structure is a minimum from a search about one site. It needn't be the lowest there, nor its charge the stable one. The cell has one defect for about 100 O, and a uniform background cancels any charge. Its O are matched to the perfect film's by the least movement, which also names any vacant site, and a distance from the defect is from the nearest of that site and its H. r²SCAN and LAK are meta-GGAs, and HSE06 is a screened hybrid. A quadrupole coupling, as NMR sees it, is C_Q = eQV_zz/h, where V_zz is the largest principal value in size of the electric field gradient at the nucleus, with the atoms at rest and no spin. η is that tensor's asymmetry, from 0 to 1, and near 1 the sign of C_Q means little. Q is 2.85783 for ²H, −25.58 for ¹⁷O, 772 for ¹¹⁵In, 107 for ⁷¹Ga and 122 for ⁶⁷Zn, in mb (Pyykkö, Mol. Phys. 116, 1328, 2018), the last good to 8%. The cores are frozen, so their polarisation is left out. The atoms described are any H, any hydroxyl's O, the nearest metal to any H on metal and, where electrons are trapped, the nearby metal or pair of metals whose spheres gain most s electrons in r²SCAN. Beside an H, those must also match the metals that hold the electrons in our DFT code. If that leaves no O or no metal, the most changed one is added, which is that within 4 Å whose 1s level the defect moves most, up or down. In, Ga and Zn count as bonded to O within 2.65, 2.35 and 2.5 Å, and to H within 2.45, 2.2 and 2.25, and H to O within 1.3.", "film's_making": "The film is modelled by 8 cubic, periodic and stoichiometric cells of 174 atoms, with no surface and no hydrogen of their own. A learned potential cooled each from a melt, at 10 K/ps from 1,900 to 700 K, at no pressure. r²SCAN relaxed the cells to zero pressure, though a cube keeps a shear stress of about 1 GPa, and aged them: it put a vacancy (neutral, and +2) or a proton at each O, or a hydride beside each metal atom, relaxed, undid that and relaxed again, and kept any form that was over 0.04 eV lower with no O–O or metal–metal bond. A wider search can still find lower ones. A sputtered or ALD film isn't made so, and its structure may differ.", "known_errors": "Against PySCF's r²SCAN with all electrons in 11 small molecules, the gradients at In, Ga and Zn were on average 10 to 12% too small with the usual potentials, and 2 to 4% with semicore ones, which free the next s and p shells. With either they were about 4% too small at O, and 3% too large at H. In four cells of amorphous InGaZnO₄, semicore potentials raised In's by 10%, Ga's by 9% and Zn's by 4%. No value here is corrected for that. In five defects' cells with the usual potentials, a cutoff of 600 eV or four k-points moved an element's in r²SCAN by under 1% on average. No larger cell was tried, and no second code has repeated a film.", "lab_check": "Against seven measured couplings of Zn, Ga and O in crystalline oxides and hydroxides, r²SCAN's median miss was 20%, which misses our bar of 15%, LAK's 20% and HSE06's 18%. r²SCAN's were 20 to 26% too small at three Ga, 43% at the one Zn, and up to 17% too large at three O. With semicore potentials, which we tried afterwards, its median miss was 18%. We found none at In or H, or in a film.", "series": "Quadrupole couplings: added H atoms in amorphous In–Ga–Zn oxide (In:Ga:Zn = 1:4:1)", "cell": {"name": "cell 3, site 134", "atoms_with_no_defect": "In12 Ga48 Zn12 O102", "side_Å": 12.95, "film's_density_g/cm³": 5.53}, "charge": "−1", "hydrogen_is": "H on metal", "atoms_within_4_Å_of_the_defect_or_described_below,_by_their_numbers_in_this_cell,_xyz_in_Å": "H 174: 0.00 0.00 0.00; Zn 67: 1.03 -0.89 -1.15; In 3: 1.15 0.57 1.35; O 123: -0.68 -1.81 -1.61; O 98: 2.29 -1.07 0.39; O 134: -1.05 2.38 0.08; O 147: 1.69 1.89 -0.60; O 159: -0.18 -0.67 2.61; O 102: -2.31 -1.37 0.36; Ga 27: -2.36 -0.80 -1.43; Zn 63: -2.04 -0.31 2.00; In 5: -0.93 -2.92 0.28; Ga 22: 0.07 2.82 -1.38; O 77: -1.47 0.36 -2.75; O 100: 1.81 -0.24 -2.78; O 142: 0.76 2.48 2.21; O 155: 1.04 -3.41 0.57; Zn 64: -2.89 2.19 0.14; Ga 53: 2.60 1.42 -2.28; O 96: -3.48 0.72 -1.24; O 76: -2.31 1.59 2.52; Ga 25: -1.03 2.92 2.20; O 89: 3.16 0.86 2.15", "about_this_form": ["This form came from a search for H on metal, which usually isn't the lowest at this charge: in r²SCAN a hydroxyl beside a metal–metal bond is often lower."], "nuclei": [{"nucleus": "²H of atom 174", "is": "an H on metal", "neighbours_(and_how_many_O_each_metal_has)": "Zn at 1.78 Å (3 O), In at 1.87 Å (5 O); nearest O at 2.52 and 2.56 Å", "C_Q_MHz": {"r²SCAN": 0.037, "LAK": 0.038, "HSE06": 0.038}, "η": {"r²SCAN": 0.9, "LAK": 0.89, "HSE06": 0.92}}, {"nucleus": "¹⁷O of atom 98", "is": "the most changed O within 4 Å", "neighbours_(and_how_many_O_each_metal_has)": "Ga at 1.90 Å (5 O), Zn at 1.99 Å (3 O), In at 2.20 Å (5 O), In at 2.22 Å (5 O)", "from_the_defect_Å": 2.56, "in_the_perfect_film": "Zn at 1.93 Å (4 O), Ga at 1.98 Å (5 O), In at 2.19 Å (6 O), In at 2.36 Å (5 O)", "moved_from_there_Å": 0.22, "in_the_perfect_film_in_r²SCAN": {"C_Q_MHz": 4.07, "η": 0.4}, "C_Q_MHz": {"r²SCAN": 3.03, "LAK": 2.87, "HSE06": 3.08}, "η": {"r²SCAN": 0.51, "LAK": 0.5, "HSE06": 0.54}}, {"nucleus": "⁶⁷Zn of atom 67", "is": "the nearest metal to an H on metal", "neighbours": "O at 1.92, 1.99 and 2.00 Å; H at 1.78 Å; nearest metal In at 2.90 Å", "from_the_defect_Å": 1.78, "in_the_perfect_film": "O at 1.93, 1.93, 2.03 and 2.15 Å; nearest metal Ga at 2.95 Å", "moved_from_there_Å": 0.67, "in_the_perfect_film_in_r²SCAN": {"C_Q_MHz": 29.9, "η": 0.5}, "C_Q_MHz": {"r²SCAN": 30.3, "LAK": 30.7, "HSE06": 30.4}, "η": {"r²SCAN": 0.28, "LAK": 0.28, "HSE06": 0.3}}], "other_atoms_within_4_Å": {"columns": "the atom (and its neighbours), its distance from the defect in Å, C_Q in MHz in the perfect film in r²SCAN, the same here in r²SCAN, LAK and HSE06, and η here in r²SCAN", "rows": ["In 3 (5 O and 1 H, was 6 O) 1.87 158 -203 -204 -214 0.76", "O 123 (InGa2Zn) 2.52 2.52 2.25 2.17 2.28 0.53", "O 134 (Ga2Zn, was InGaZn) 2.60 5.16 4.78 4.59 4.91 0.92", "O 147 (InGa2Zn) 2.61 1.74 1.16 1.17 1.14 0.63", "O 159 (InGaZn) 2.70 5.06 4.55 4.22 4.75 0.67", "O 102 (InGaZn) 2.71 4.93 5.03 4.72 5.15 0.26", "Ga 27 (5 O) 2.87 24.4 21.8 22.0 22.4 0.42", "Zn 63 (4 O) 2.87 18.7 15.6 15.8 15.8 0.78", "In 5 (5 O) 3.08 294 311 306 327 0.58", "Ga 22 (5 O) 3.14 15.3 12.9 13.0 13.4 0.84", "O 77 (Ga3) 3.14 4.50 4.19 3.94 4.36 0.81", "O 100 (Ga2Zn) 3.33 4.50 4.79 4.47 4.98 0.70", "O 142 (InGa2) 3.41 5.45 5.82 5.45 6.05 0.39", "O 155 (InGa2) 3.62 4.18 4.57 4.22 4.82 0.67", "Zn 64 (3 O, was 4 O) 3.62 -42.2 -46.6 -46.8 -49.1 0.62", "Ga 53 (5 O) 3.74 -12.3 -12.0 -12.0 -12.3 0.38", "O 96 (Ga3Zn) 3.76 2.64 2.40 2.26 2.53 0.84", "O 76 (Ga2Zn, was Ga2Zn2) 3.77 4.77 5.07 4.81 5.23 0.13", "Ga 25 (5 O, was 4 O) 3.80 15.9 21.4 21.8 22.0 0.65", "O 89 (In2Ga) 3.91 5.42 5.35 4.89 5.62 0.52"]}, "run_times": ["r²SCAN ground state, with core levels and field gradients, in VASP, 2 runs (174 to 175 atoms): 687 to 761 s each on 16 vCPUs (AMD EPYC).", "LAK ground state, with core levels and field gradients, in VASP (175 atoms): 1,823 s on 16 vCPUs (Intel Xeon).", "HSE06 ground state, with core levels and field gradients, in VASP (175 atoms): 3,157 s on 16 vCPUs (Intel Xeon)."]}